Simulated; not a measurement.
{"formula": "Na4Y3VO8", "space_group": "C2/m", "property": "magnetic ground state among collinear orders", "method": {"name": "r²SCAN+U (U = 1 eV on V)", "program": "dft", "known_error": "On oxides and halides with a U in our tests, it told rightly whether a magnet has a net moment or is an antiferromagnet in 158 of 184, missed measured ordered moments by 0.3 μB on average, and gave an order to 10 of 11 that really have none. Its competing phases and elements may have used any of our builds. Put on one zero, their energies agreed within 0.13 meV per atom in nine of ten, but about one magnetic run in fifty ended in another state."}, "notes": ["The moments are spins alone, and a site's is that within a sphere whose radius is about 0.4 of its atom's shortest bond.", "In our tests on oxides, the gap in r²SCAN with a U missed measured ones by 0.5 eV on average, and was about as often too wide as too narrow."], "caution": "Some of these results are doubtful; see the notes after them.", "structure": {"cell": {"a": 11.496, "b": 6.605, "c": 6.666, "beta": 124.88}, "sites": [["Na", "2a", 0, 0, 0], ["Na", "2b", 0, 0.5, 0], ["Na", "4e", 0.25, 0.25, 0], ["Y", "2c", 0, 0, 0.5], ["Y", "4f", 0.25, 0.25, 0.5], ["V", "2d", 0, 0.5, 0.5], ["O", "4i", 0.2376, 0, 0.7153], ["O", "4i", 0.2638, 0, 0.2828], ["O", "8j", 0.0089, 0.2689, 0.2955]], "relaxed_in": "r²SCAN+U (U = 1 eV on V)", "starting_structure": "a calculated one from the Alexandria database"}, "values": {"magnetic_order": "antiferromagnetic", "kind_of_order_is_decided_in_this_method": true, "net_moment_μB_per_formula_unit": 0.0, "site_moments_μB": {"V": [1.6, -1.6]}, "list_of_orders": [{"order": "the ground state's order (spins opposed in none of the V–V pairs at 6.60 Å, all at 6.63 Å and 2/3 at 6.67 Å)", "energy_meV_per_magnetic_atom": -0.9}, {"order": "spins opposed in none of the V–V pairs at 6.60 Å, all at 6.63 Å and 1/3 at 6.67 Å", "energy_meV_per_magnetic_atom": -0.7}, {"order": "spins opposed in all of the V–V pairs at 6.60 Å, half at 6.63 Å and 2/3 at 6.67 Å", "energy_meV_per_magnetic_atom": -0.6}, {"order": "spins opposed in all of the V–V pairs at 6.60 Å, half at 6.63 Å and 1/3 at 6.67 Å", "energy_meV_per_magnetic_atom": -0.6}, {"order": "parallel spins", "energy_meV_per_magnetic_atom": 0}]}, "ground_state": {"method": "r²SCAN+U", "program": "dft", "energy_above_hull_meV_per_atom": 59}, "notes_on_the_results": {"notes": ["By their coarse meshes of k-points, the list's energies can be several meV off.", "The lowest orders that were compared lie within 1 meV per magnetic atom of each other, so in this method the crystal would order only below about 10 K, if at all, unless other pairs of spins couple more strongly.", "Spins are parallel out to 6.60 Å, and opposed in all of the V–V pairs at 6.63 Å and in 2/3 at 6.67 Å. The spins form alternating (100) layers, 4.7 Å apart. With its spins parallel, the net moment is 2.00 μB per formula unit, which counts the spin outside the spheres too.", "This is the lowest state found from seven collinear starts. The list's distances and energies, per V, are from rougher runs with fewer k-points, on the structure relaxed from parallel spins. With the full k-points, and relaxed only where that promised a gain, this state lies 0.9 meV per V below parallel spins. Relaxing this order promised next to no gain, so its structure is the one to which the parallel start relaxed. The list leaves out further states, from −0.2 up.", "The electrons with a U may settle in several states, and this is the lowest that a search found in this cell."]}}